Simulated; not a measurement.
{"series": "Knocking Si, kicked with any ligands of its own, off Si₀.₅Ge₀.₅(100)-(2×1), with one H on each dimer atom, along the normal, after a modification (6 in the cell, or 4.9 per nm²)", "what_changes": "the modifier, and with it the site", "about": "These values are gathered from the members' own records, and the series may have further members that aren't given here. A pair of members is compared in the methods that have both. The methods disagree on it if two put it in opposite orders, each by more than any stated margin, and it's otherwise too close to tell if one is within that margin. Signs are counted likewise. A percentage is null where the mean size is within the margin. Agreement between methods doesn't show that they're right.", "quantities": [{"quantity": "the least kick that takes it off, in eV", "methods_and_checks": ["Molecular dynamics in r²SCAN in VASP, on few k-points, with each threshold found to within 3%. Where surfaces are compared, each has one site, chosen for its few bonds to the host, and beside a foreign atom if any is. It needn't be the easiest site. A group's atoms all get the same velocity, and the threshold for a recoil of just one of them could be quite different. A sample was searched again in other functionals. Three thresholds in r²SCAN were checked against electron-beam damage. A threshold's largest part is the energy to free an atom, which was checked by 24 elements' cohesive energies, without zero-point or spin–orbit terms. In r²SCAN those are a mean of 0.36 eV (6%) off, and the differences between elements 0.51 eV (25%), of which 94% have the right sign. The three thresholds meet the marks that were set beforehand, and those differences miss theirs, of 20%. Neither check has a surface of this sort, so it's unchecked."], "members": [{"member": "H replaced by Cl: SiCl from atom 68, with 3 bonds to Ge", "note": "After a weaker kick it comes back while moving fast sideways, and might then bounce off.", "r²SCAN": 7.66}, {"member": "H replaced by F: SiF₃ from atom 70, with 1 bond to Ge", "r²SCAN": 3.94}, {"member": "added HCl: SiCl₃ from atom 68, with 1 bond to Ge", "r²SCAN": 3.82}, {"member": "added HF: SiF₃ from atom 61, with 1 bond to Ge", "note": "SiF₃(GeH₂) leaves. After a weaker kick it comes back while moving fast sideways, and might then bounce off. Its own record lists doubts.", "r²SCAN": 4.67}]}, {"quantity": "the frozen removal energy, in eV", "methods_and_checks": ["In VASP, on few k-points. The energy to take the kicked atoms far away with every atom frozen, theirs and the slab's, as single points on the r²SCAN structure. The slab and the free atoms are each neutral, and each the lowest that a few starting spins led to. The other methods start from r²SCAN's electronic states, and only rVV10 has long-range dispersion. Nothing relaxes, so it's more than a desorption energy. It can't be measured."], "members": [{"member": "H replaced by Cl: SiCl from atom 68, with 3 bonds to Ge", "r²SCAN": 5.79, "r²SCAN+rVV10": 6.03, "PBEsol": 5.72, "RPBE": 4.83, "HSE06": 5.84}, {"member": "H replaced by F: SiF₃ from atom 70, with 1 bond to Ge", "r²SCAN": 2.89, "r²SCAN+rVV10": 3.06, "PBEsol": 2.92, "RPBE": 2.48, "HSE06": 2.88}, {"member": "added HCl: SiCl₃ from atom 68, with 1 bond to Ge", "r²SCAN": 2.74, "r²SCAN+rVV10": 3.07, "PBEsol": 2.79, "RPBE": 2.15, "HSE06": 2.67}, {"member": "added HF: SiF₃ from atom 61, with 1 bond to Ge", "note": "Its own record lists doubts.", "r²SCAN": 3.21, "r²SCAN+rVV10": 3.39, "PBEsol": 3.3, "RPBE": 2.78, "HSE06": 3.19}], "agreement": {"margin": 0.1, "all methods": {"on_each_member's_sign": {"agree": 4, "disagree": 0}, "on_each_pair's_order": {"agree": 5, "disagree": 0, "too_close_to_tell": 1}}, "r²SCAN+rVV10 against r²SCAN": {"on_each_member's_sign": {"agree": 4, "disagree": 0}, "on_each_pair's_order": {"agree": 5, "disagree": 0, "too_close_to_tell": 1}, "mean_difference": 0.23, "mean_absolute_difference_as_percent_of_the_mean_size": 6.3, "mean_absolute_difference_in_changes_between_members_as_percent_of_their_mean_size": 5.7}, "PBEsol against r²SCAN": {"on_each_member's_sign": {"agree": 4, "disagree": 0}, "on_each_pair's_order": {"agree": 6, "disagree": 0}, "mean_difference": 0.025, "mean_absolute_difference_as_percent_of_the_mean_size": 1.6, "mean_absolute_difference_in_changes_between_members_as_percent_of_their_mean_size": 5.3}, "RPBE against r²SCAN": {"on_each_member's_sign": {"agree": 4, "disagree": 0}, "on_each_pair's_order": {"agree": 6, "disagree": 0}, "mean_difference": -0.598, "mean_absolute_difference_as_percent_of_the_mean_size": 16.3, "mean_absolute_difference_in_changes_between_members_as_percent_of_their_mean_size": 19.1}, "HSE06 against r²SCAN": {"on_each_member's_sign": {"agree": 4, "disagree": 0}, "on_each_pair's_order": {"agree": 6, "disagree": 0}, "mean_difference": -0.0125, "mean_absolute_difference_as_percent_of_the_mean_size": 1.0, "mean_absolute_difference_in_changes_between_members_as_percent_of_their_mean_size": 3.9}}}]}